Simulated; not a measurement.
{"formula": "Ca2Mn(AsO4)2·2H2O", "space_group": "P-1", "property": "magnetic ground state among collinear orders", "method": {"name": "r²SCAN+U (U = 1.7 eV on Mn)", "program": "dft", "known_error": "On oxides and halides with a U in our tests, it told rightly whether a magnet has a net moment or is an antiferromagnet in 158 of 184, missed measured ordered moments by 0.3 μB on average, and gave an order to 10 of 11 that really have none. Its competing phases and elements may have used any of our builds. Put on one zero, their energies agreed within 0.13 meV per atom in nine of ten, but about one magnetic run in fifty ended in another state."}, "notes": ["The moments are spins alone, and a site's is that within a sphere whose radius is about 0.4 of its atom's shortest bond.", "In our tests on oxides of divalent Mn or Ni, the gap in r²SCAN with a U was mostly too narrow, by up to 1.8 eV."], "caution": "Some of these results are doubtful; see the notes after them.", "values": {"magnetic_order": "antiferromagnetic", "kind_of_order_is_decided_in_this_method": true, "net_moment_μB_per_formula_unit": 0.0, "site_moments_μB": {"Mn": [4.23, -4.23]}, "list_of_orders": [{"order": "the ground state's order (spins opposed in all of the Mn–Mn pairs at 5.69 Å, none at 5.86 Å and half at 6.74 Å)", "energy_meV_per_magnetic_atom": -2.0}, {"order": "spins opposed in all of the Mn–Mn pairs at 5.69 Å, none at 5.86 Å and all at 6.74 Å", "energy_meV_per_magnetic_atom": -2.0}, {"order": "spins opposed in all of the Mn–Mn pairs at 5.69 Å, all at 5.86 Å and half at 6.74 Å", "energy_meV_per_magnetic_atom": -1.9}, {"order": "spins opposed in all of the Mn–Mn pairs at 5.69 Å, all at 5.86 Å and none at 6.74 Å", "energy_meV_per_magnetic_atom": -1.9}, {"order": "parallel spins", "energy_meV_per_magnetic_atom": 0}]}, "structure": {"cell": {"a": 5.687, "b": 5.858, "c": 6.749, "alpha": 89.9, "beta": 75.83, "gamma": 71.43}, "sites": [["Ca", "2i", 0.3265, 0.4059, 0.7632], ["Mn", "1a", 0, 0, 0], ["H", "2i", 0.0769, 0.7359, 0.3368], ["H", "2i", 0.1918, 0.0633, 0.5703], ["As", "2i", 0.3488, 0.244, 0.2369], ["O", "2i", 0.0741, 0.1553, 0.7019], ["O", "2i", 0.1146, 0.3055, 0.1091], ["O", "2i", 0.2973, 0.4745, 0.4117], ["O", "2i", 0.3778, 0.9799, 0.34], ["O", "2i", 0.3783, 0.7516, 0.9358]], "relaxed_in": "r²SCAN+U (U = 1.7 eV on Mn)", "starting_structure": "a calculated one from the Open Quantum Materials Database"}, "ground_state": {"method": "r²SCAN+U", "program": "dft", "energy_above_hull_meV_per_atom": 0}, "notes_on_the_results": {"notes": ["By their coarse meshes of k-points, the list's energies can be several meV off.", "Spins are opposed in all of the Mn–Mn pairs at 5.69 Å and in none at 5.86 Å. The spins form alternating (100) layers, 5.2 Å apart.", "This is the lowest state found from eight collinear starts. The list's distances and energies, per Mn, are from rougher runs with fewer k-points, on the structure relaxed from parallel spins. With the full k-points, and relaxed only where that promised a gain, this state lies 2.0 meV per Mn below parallel spins. Relaxing this order promised next to no gain, so its structure is the one to which the parallel start relaxed. The list leaves out further states, from 0.0 up."]}}